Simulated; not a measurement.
{"formula": "Ba3In2Ge2", "space_group": "Immm", "property": "electric field gradients and quadrupole couplings", "method": {"name": "r²SCAN", "program": "dft", "known_error": "In our tests on 74 crystals, 83 quadrupole couplings of various elements lay typically 10% from the measured ones, and within 25% four times in five, though small ones can be far off."}, "notes": ["The gradients are for atoms at rest. Vzz is the tensor's principal value of largest size. A coupling is the size of eQVzz/h, for the isotope's tabulated quadrupole moment Q (Stone, IAEA, INDC(NDS)-0833, 2021). A site's number counts its element's sites in the structure's order.", "Spin–orbit coupling is left out, which can move the gradients at and beside In. In our tests it moved some heavy elements' by next to nothing, and Bi's in Bi₂Se₃ by over half."], "caution": "Some of these results are doubtful; see the notes after them.", "values": {"sites": {"Ba1": {"Vzz_1e21_V_per_m2": -6.4, "asymmetry": 0.62, "isotope": "137Ba", "quadrupole_coupling_size_MHz": 36.5, "highest_NQR_line_MHz": 19.4}, "Ba2": {"Vzz_1e21_V_per_m2": 0.34, "asymmetry": 0.62, "isotope": "137Ba", "quadrupole_coupling_size_MHz": 1.93, "highest_NQR_line_MHz": 1.02}, "In": {"Vzz_1e21_V_per_m2": -2.49, "asymmetry": 0.48, "Vzz_axis": "along c (towards a neighbouring In)", "isotope": "115In", "quadrupole_coupling_size_MHz": 46.4, "highest_NQR_line_MHz": 7.59}, "Ge": {"Vzz_1e21_V_per_m2": -5.62, "asymmetry": 0.6, "isotope": "73Ge", "quadrupole_coupling_size_MHz": 26.7, "highest_NQR_line_MHz": 4.31}}}, "structure": {"cell": {"a": 4.515, "b": 5.177, "c": 20.756}, "sites": [["Ba", "2a", 0, 0, 0], ["Ba", "4j", 0.5, 0, 0.1854], ["In", "4i", 0, 0, 0.4324], ["Ge", "4j", 0.5, 0, 0.3574]], "relaxed_in": "r²SCAN", "starting_structure": "a calculated one from the Alexandria database"}, "ground_state": {"method": "r²SCAN", "program": "dft", "energy_above_hull_meV_per_atom": 32, "magnetic_order": "none"}, "notes_on_the_results": {"notes": ["By Löwdin's projections, In's p orbital along the axis of Vzz holds 0.71 electrons, and the two across it 0.72 each on average. These counts move charge from anions to cations, so they compare only between sites with like neighbours, and to about 0.03 electron. In our tests an imbalance of under 0.2 electron followed the gradient poorly.", "At Ba1, Ba2 and Ge, a coarser mesh of k-points may change the gradient by up to a quarter, or by 0.04 × 10²¹ V/m² where it is small."]}, "run_times": {"this_property": ["r²SCAN single point with electric field gradients, 2 runs (7 atoms): 10 s (784 k-points) and 17 s (1,600 k-points) on 16 vCPUs (AMD EPYC).", "r²SCAN single point (7 atoms, 392 k-points): 26 s on 4 vCPUs (AMD EPYC).", "Together these used 8.9 vCPU-minutes."]}}